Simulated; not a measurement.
{"material": "Sn(100) on YF₃(111) (β-YF₃ structure)", "family": "metal films on oxides and halides", "design": {"metal": "Sn(100)", "substrate": "YF3(111)"}, "interface": "Sn(100) on YF₃(111) (β-YF₃ structure)", "metal_structure": "β-tin", "model": "A clean film on a clean face, at 0 K. It is strained to a common cell with at least six of its atoms to a layer, and never to a smaller one or a multiple of that, even where the two lattices match, so it usually meets the face at many different sites. The work of adhesion is the work to part them, or twice the metal's surface energy if that is less. The contact angle follows from it by the Young–Dupré equation.", "method": "r²SCAN+rVV10 with PAW at 450 eV, in the DFT code. The learned potential PET-MAD searched for the face's reconstruction and the film's placing, and DFT relaxed the lowest that it found, with the ceramic's lower half held and the film's outer layers rigid. There is no dipole correction. Each material's crystal and surface energy, and an insulator's band edges, were calculated once beforehand, and aren't among this design's timed runs.", "check_against_measurements": {"summary": "The work of adhesion was compared with published wetting, mostly read at second hand (Harding 1970, Ogino 1973, Li 1992, Gladkikh 2015, and others). Nearly all is of liquid drops, whose works were divided by 0.78, the median ratio of the liquids' measured tensions to the calculated surface energies. On 46 pairs, changes were 0.73 J/m² off, against 0.84 for predicting none, but changes of substrate alone were no better than predicting none, and Fe, Co and Ni on silica came out about 1 J/m² too low. So the least change is supported only for a change of metal. A single contact angle, fitted to all pairs, does better, at 0.60. Pairs that reacted in the laboratory were left out, though some are allowed here, such as Ti on MgO. The angle was not scored, and the height and the barrier are unchecked. Three pairs that were found later, on Y₂O₃ and BaTiO₃, were missed by 0.4 to 0.6 J/m², and leave those figures nearly as they are. Only 16 of the listed crystals were compared, so the rest are unchecked, as are films of Sb, Bi and compounds.", "properties": {"work of adhesion": {"bar": "missed, with an error in a change of 0.73 J/m² where at most 0.45 was allowed, and 73% of signs right where 80% were needed", "least_change_taken_as_resolved": "0.8 J/m²"}}, "failed": {"a work of adhesion's change between two substrates": "an error in a change of 0.68 J/m², against a bar of 0.45 and 0.60 for predicting no change"}}, "known_limit": "The work to part is the strained film's, while the metal's surface energy is the unstrained one. The contact angle, the cap on the work of adhesion and any interface energy therefore mix the two, and may be biased where the strain changes the film's area by over 5%, as it does in this cell. The size of that bias wasn't calculated.", "warnings": ["To fit the cell, the film is strained by over 7% in one direction, far more than a thick film would hold. The work to part is that strained film's, while the metal's surface energy, which sets the contact angle and caps the work of adhesion, is the unstrained one."], "work_of_adhesion_J_per_m2": 0.32, "work_to_part_J_per_m2": 0.32, "work_to_part_before_sides_relax_J_per_m2": 0.35, "work_to_part_by_PET_MAD_J_per_m2": 0.13, "given_back_as_sides_relax_J_per_m2": {"film": 0.01, "ceramic": 0.02}, "contact_angle_degrees": 118, "metal_surface_energy_J_per_m2": 0.59, "ceramic_surface_energy_mean_of_both_faces_J_per_m2": 0.97, "first_layer_above_highest_ceramic_atom_angstrom": 2.5, "first_layer_to_nearest_ceramic_atom": {"Sn–F": {"least_angstrom": 2.64, "mean_angstrom": 3.32, "film_atoms": 12, "film_atoms_near_the_least": 3, "near_means_within_angstrom": 0.35}, "Sn–Y": {"least_angstrom": 3.66, "mean_angstrom": 4.2, "film_atoms": 12, "film_atoms_near_the_least": 2, "near_means_within_angstrom": 0.35}}, "in_the_top_angstrom_of_a_cell_of_the_bare_face": "4 F", "area_angstrom2": 119.0, "film_principal_strains": [0.094, -0.0203], "angle_as_laid_between_film_shortest_in_plane_bond_and_face_shortest_repeat_degrees": 23.4, "k_mesh": [3, 2, 1], "electron_barrier_with_HSE06_edges_eV": 4.25, "ceramic_HSE06_gap_on_its_mesh_eV": 10.32, "barrier_range_over_the_middle_atoms_eV": 0.64, "barrier_definition": "The bulk's HSE06 conduction edge, lined up on the electrostatic potential at the slab's middle atoms, less the slab's r²SCAN+rVV10 Fermi level. The range is the span of those atoms' line-ups. That span is between single sites of a thin, relaxed slab, and isn't the mean's error. In 173 test designs the innermost atoms alone moved the mean by at most about 0.25 eV.", "bulk_HSE06_and_r2SCAN_edges_seconds_on_16_CPUs": 31, "crystals": ["YF₃ is indexed in Pnma, with a = 6.364 Å, b = 6.838 Å, c = 4.347 Å, as DFT relaxed it. It started from the Crystallography Open Database's entry 4124705, which PET-MAD relaxed first."], "structure_relaxed_by_PET_MAD": {"cell_angstrom": [[-5.256, 7.723, 0.0], [-10.159, -7.723, 0.0], [0.0, 0.0, 31.639]], "elements": ["F", "F", "F", "F", "F", "F", "F", "F", "Y", "Y", "F", "F", "F", "F", "Y", "Y", "Y", "Y", "F", "F", "F", "F", "Y", "Y", "F", "F", "F", "F", "F", "F", "F", "F", "F", "F", "F", "F", "F", "F", "F", "F", "Y", "Y", "F", "F", "F", "F", "Y", "Y", "Y", "Y", "F", "F", "F", "F", "Y", "Y", "F", "F", "F", "F", "F", "F", "F", "F", "F", "F", "F", "F", "F", "F", "F", "F", "Y", "Y", "F", "F", "F", "F", "Y", "Y", "Y", "Y", "F", "F", "F", "F", "Y", "Y", "F", "F", "F", "F", "F", "F", "F", "F", "Sn", "Sn", "Sn", "Sn", "Sn", "Sn", "Sn", "Sn", "Sn", "Sn", "Sn", "Sn", "Sn", "Sn", "Sn", "Sn", "Sn", "Sn", "Sn", "Sn", "Sn", "Sn", "Sn", "Sn", "Sn", "Sn", "Sn", "Sn", "Sn", "Sn", "Sn", "Sn", "Sn", "Sn", "Sn", "Sn", "Sn", "Sn", "Sn", "Sn", "Sn", "Sn", "Sn", "Sn", "Sn", "Sn", "Sn", "Sn"], "positions_angstrom": [[-11.146, -0.928, 5.5], [-3.438, -0.928, 5.5], [-6.653, 1.328, 5.818], [-9.105, -6.395, 5.818], [-11.129, -4.061, 6.091], [-8.677, 3.662, 6.091], [-13.343, -2.385, 6.112], [-5.636, -2.385, 6.112], [-13.104, -0.273, 6.529], [-5.397, -0.273, 6.529], [-5.092, 3.462, 6.693], [-7.544, -4.262, 6.693], [-3.566, 1.261, 6.56], [-11.274, 1.261, 6.56], [-9.705, -0.399, 7.004], [-1.998, -0.399, 7.004], [-2.931, 3.373, 7.166], [-10.638, 3.373, 7.166], [-1.232, 1.601, 7.388], [-8.939, 1.601, 7.388], [-5.026, 6.955, 7.369], [-7.478, -0.768, 7.369], [-9.539, -4.764, 7.475], [-7.087, 2.959, 7.475], [-9.298, -2.45, 7.773], [-6.847, 5.274, 7.773], [-11.646, -0.984, 8.098], [-3.938, -0.984, 8.098], [-5.696, 1.221, 8.188], [-13.403, 1.221, 8.188], [-11.407, -3.741, 8.595], [-8.955, 3.982, 8.595], [-3.597, 4.926, 8.676], [-6.049, -2.798, 8.676], [-9.341, -0.24, 9.17], [-1.634, -0.24, 9.17], [-3.288, 2.166, 9.217], [-10.995, 2.166, 9.217], [-5.745, 3.548, 9.325], [-8.196, -4.175, 9.325], [-5.464, 5.787, 9.659], [-7.916, -1.936, 9.659], [-10.079, -5.864, 9.786], [-7.628, 1.859, 9.786], [-13.772, -0.612, 9.885], [-6.065, -0.612, 9.885], [-12.077, -2.146, 10.058], [-4.37, -2.146, 10.058], [-5.447, 1.565, 10.386], [-13.155, 1.562, 10.394], [-11.427, 0.034, 10.645], [-3.729, 0.033, 10.636], [-9.89, -2.426, 10.636], [-7.437, 5.306, 10.631], [-1.88, 1.419, 10.757], [-9.581, 1.437, 10.734], [-11.76, -4.114, 11.175], [-9.302, 3.611, 11.179], [-4.067, 4.958, 11.301], [-6.539, -2.765, 11.305], [-8.286, -0.354, 11.358], [-5.782, 7.372, 11.324], [-3.766, 2.223, 11.809], [-11.454, 2.22, 11.822], [-6.164, 3.117, 11.916], [-8.596, -4.6, 11.917], [-11.752, -1.807, 12.379], [-4.095, -1.832, 12.333], [-5.888, 0.377, 12.418], [-13.575, 0.358, 12.432], [-10.728, -5.883, 12.711], [-8.334, 1.825, 12.73], [-10.473, -3.607, 13.052], [-8.027, 4.125, 13.072], [-2.332, 0.124, 13.363], [-10.016, 0.063, 13.681], [-8.618, -2.249, 13.139], [-6.157, 5.472, 13.114], [-4.47, 3.744, 13.324], [-6.916, -3.972, 13.338], [-7.853, -0.225, 13.5], [-5.4, 7.497, 13.471], [-13.983, -1.862, 13.995], [-6.272, -1.835, 13.992], [-12.482, -4.106, 13.81], [-10.031, 3.64, 13.859], [-12.166, -0.349, 14.059], [-4.414, -0.346, 13.984], [-4.228, 1.794, 14.411], [-11.982, 1.8, 14.407], [-6.438, 3.425, 14.476], [-8.91, -4.295, 14.479], [-11.039, -2.142, 14.85], [-3.222, -2.047, 14.729], [-6.414, 0.433, 15.019], [-14.183, 0.394, 15.019], [-6.089, 1.062, 17.465], [-11.114, -2.772, 17.319], [-4.342, -1.498, 17.575], [-9.406, -5.322, 17.503], [-7.82, 3.626, 17.526], [-12.925, -0.295, 17.647], [-8.611, -0.874, 17.498], [-3.546, 3.005, 17.469], [-6.844, -3.474, 17.492], [-1.788, 0.415, 17.455], [-10.367, 1.693, 17.452], [-5.322, 5.562, 17.504], [-9.614, 0.546, 20.223], [-4.521, 4.411, 20.241], [-7.871, -2.038, 20.232], [-2.788, 1.823, 20.217], [-6.104, -4.614, 20.235], [-1.044, -0.746, 20.219], [-6.906, 2.234, 20.29], [-11.947, -1.679, 20.274], [-5.18, -0.34, 20.283], [-10.249, -4.21, 20.248], [-8.666, 4.799, 20.276], [-13.76, 0.948, 20.304], [-6.349, 1.417, 23.206], [-11.428, -2.444, 23.206], [-4.597, -1.157, 23.206], [-9.677, -5.019, 23.206], [-8.101, 3.992, 23.206], [-13.18, 0.13, 23.206], [-8.451, -1.157, 23.206], [-3.372, 2.704, 23.206], [-6.699, -3.732, 23.206], [-1.62, 0.13, 23.206], [-10.203, 1.417, 23.206], [-5.123, 5.279, 23.206], [-9.765, 0.774, 26.139], [-4.685, 4.635, 26.139], [-8.013, -1.801, 26.139], [-2.934, 2.061, 26.139], [-6.261, -4.375, 26.139], [-1.182, -0.514, 26.139], [-6.787, 2.061, 26.139], [-11.866, -1.801, 26.139], [-5.035, -0.514, 26.139], [-10.115, -4.375, 26.139], [-8.539, 4.635, 26.139], [-13.618, 0.774, 26.139]]}, "structure_relaxed_by_DFT": {"cell_angstrom": [[-5.256, 7.723, 0.0], [-10.159, -7.723, 0.0], [0.0, 0.0, 31.639]], "elements": ["F", "F", "F", "F", "F", "F", "F", "F", "Y", "Y", "F", "F", "F", "F", "Y", "Y", "Y", "Y", "F", "F", "F", "F", "Y", "Y", "F", "F", "F", "F", "F", "F", "F", "F", "F", "F", "F", "F", "F", "F", "F", "F", "Y", "Y", "F", "F", "F", "F", "Y", "Y", "Y", "Y", "F", "F", "F", "F", "Y", "Y", "F", "F", "F", "F", "F", "F", "F", "F", "F", "F", "F", "F", "F", "F", "F", "F", "Y", "Y", "F", "F", "F", "F", "Y", "Y", "Y", "Y", "F", "F", "F", "F", "Y", "Y", "F", "F", "F", "F", "F", "F", "F", "F", "Sn", "Sn", "Sn", "Sn", "Sn", "Sn", "Sn", "Sn", "Sn", "Sn", "Sn", "Sn", "Sn", "Sn", "Sn", "Sn", "Sn", "Sn", "Sn", "Sn", "Sn", "Sn", "Sn", "Sn", "Sn", "Sn", "Sn", "Sn", "Sn", "Sn", "Sn", "Sn", "Sn", "Sn", "Sn", "Sn", "Sn", "Sn", "Sn", "Sn", "Sn", "Sn", "Sn", "Sn", "Sn", "Sn", "Sn", "Sn"], "positions_angstrom": [[-11.146, -0.928, 5.5], [-3.438, -0.928, 5.5], [-6.653, 1.328, 5.818], [-9.105, -6.395, 5.818], [-11.129, -4.061, 6.091], [-8.677, 3.662, 6.091], [-13.343, -2.385, 6.112], [-5.636, -2.385, 6.112], [-13.104, -0.273, 6.529], [-5.397, -0.273, 6.529], [-5.092, 3.462, 6.693], [-7.544, -4.262, 6.693], [-3.566, 1.261, 6.56], [-11.274, 1.261, 6.56], [-9.705, -0.399, 7.004], [-1.998, -0.399, 7.004], [-2.931, 3.373, 7.166], [-10.638, 3.373, 7.166], [-1.232, 1.601, 7.388], [-8.939, 1.601, 7.388], [-5.026, 6.955, 7.369], [-7.478, -0.768, 7.369], [-9.539, -4.764, 7.475], [-7.087, 2.959, 7.475], [-9.298, -2.45, 7.773], [-6.847, 5.274, 7.773], [-11.646, -0.984, 8.098], [-3.938, -0.984, 8.098], [-5.696, 1.221, 8.188], [-13.403, 1.221, 8.188], [-11.407, -3.741, 8.595], [-8.955, 3.982, 8.595], [-3.597, 4.926, 8.676], [-6.049, -2.798, 8.676], [-9.341, -0.24, 9.17], [-1.634, -0.24, 9.17], [-3.288, 2.166, 9.217], [-10.995, 2.166, 9.217], [-5.745, 3.548, 9.325], [-8.196, -4.175, 9.325], [-5.464, 5.787, 9.659], [-7.916, -1.936, 9.659], [-10.079, -5.864, 9.786], [-7.628, 1.859, 9.786], [-13.772, -0.612, 9.885], [-6.065, -0.612, 9.885], [-12.077, -2.146, 10.058], [-4.37, -2.146, 10.058], [-5.445, 1.57, 10.388], [-13.157, 1.57, 10.391], [-11.444, 0.037, 10.598], [-3.74, 0.036, 10.586], [-9.882, -2.417, 10.646], [-7.432, 5.306, 10.647], [-1.889, 1.384, 10.825], [-9.596, 1.39, 10.82], [-11.747, -4.13, 11.146], [-9.3, 3.594, 11.142], [-4.051, 4.949, 11.256], [-6.517, -2.77, 11.263], [-8.185, -0.344, 11.309], [-5.723, 7.382, 11.306], [-3.763, 2.249, 11.78], [-11.471, 2.248, 11.783], [-6.119, 3.16, 11.876], [-8.573, -4.556, 11.883], [-11.812, -1.819, 12.285], [-4.116, -1.82, 12.274], [-5.86, 0.403, 12.366], [-13.574, 0.405, 12.363], [-10.682, -5.852, 12.709], [-8.231, 1.874, 12.701], [-10.423, -3.553, 12.988], [-7.962, 4.175, 12.981], [-2.35, 0.192, 13.052], [-10.055, 0.189, 13.097], [-8.566, -2.203, 13.084], [-6.094, 5.511, 13.046], [-4.42, 3.785, 13.308], [-6.875, -3.931, 13.314], [-7.835, -0.181, 13.476], [-5.393, 7.536, 13.482], [-13.942, -1.808, 13.939], [-6.235, -1.796, 13.939], [-12.422, -4.041, 13.787], [-9.97, 3.694, 13.777], [-12.111, -0.293, 13.94], [-4.382, -0.31, 13.937], [-4.153, 1.815, 14.336], [-11.882, 1.834, 14.335], [-6.388, 3.474, 14.4], [-8.86, -4.253, 14.409], [-10.851, -1.968, 14.625], [-3.079, -1.958, 14.568], [-6.36, 0.494, 14.896], [-14.084, 0.474, 14.895], [-6.091, 1.097, 17.452], [-11.12, -2.797, 17.38], [-4.328, -1.454, 17.465], [-9.353, -5.302, 17.369], [-7.8, 3.684, 17.417], [-12.908, -0.254, 17.516], [-8.661, -0.84, 17.355], [-3.57, 3.013, 17.38], [-6.859, -3.387, 17.394], [-1.764, 0.443, 17.269], [-10.386, 1.768, 17.346], [-5.309, 5.592, 17.36], [-9.579, 0.536, 20.107], [-4.504, 4.397, 20.141], [-7.825, -2.035, 20.121], [-2.731, 1.828, 20.127], [-6.087, -4.628, 20.137], [-1.029, -0.748, 20.062], [-6.978, 2.344, 20.221], [-12.028, -1.558, 20.2], [-5.201, -0.236, 20.19], [-10.27, -4.116, 20.158], [-8.736, 4.893, 20.172], [-13.823, 1.036, 20.192], [-6.307, 1.402, 23.063], [-11.386, -2.46, 23.063], [-4.555, -1.172, 23.063], [-9.634, -5.034, 23.063], [-8.059, 3.976, 23.063], [-13.138, 0.115, 23.063], [-8.408, -1.172, 23.063], [-3.329, 2.689, 23.063], [-6.657, -3.747, 23.063], [-1.577, 0.115, 23.063], [-10.16, 1.402, 23.063], [-5.081, 5.264, 23.063], [-9.722, 0.758, 25.996], [-4.643, 4.62, 25.996], [-7.971, -1.816, 25.996], [-2.891, 2.046, 25.996], [-6.219, -4.39, 25.996], [-1.139, -0.529, 25.996], [-6.745, 2.046, 25.996], [-11.824, -1.816, 25.996], [-4.993, -0.529, 25.996], [-10.072, -4.39, 25.996], [-8.497, 4.62, 25.996], [-13.576, 0.758, 25.996]]}, "run_times": ["search of a film's placings with PET-MAD (144 atoms): 94 s on 16 vCPUs (AMD EPYC).", "r²SCAN+rVV10 relaxation of a slab, 5 runs (48 to 144 atoms): 53 to 567 s each on 16 vCPUs (AMD EPYC, Intel Xeon).", "r²SCAN+rVV10 levels of a slab (144 atoms): 86 s on 16 vCPUs (AMD EPYC)."]}